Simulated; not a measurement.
{"formula": "Sm(NH2SO3)3·H2O", "space_group": "P-1", "property": "relaxed structure and formation energy", "method": {"name": "r²SCAN+rVV10", "program": "our DFT code", "known_error": "On layered crystals in our tests, it missed measured formation enthalpies by 0.08 eV per atom and volumes by 1.9% on average. Its competing phases and elements may have used any of our builds. Put on one zero, their energies agreed within 0.13 meV per atom in nine of ten, but about one magnetic run in fifty ended in another state."}, "notes": ["The hull is built from a list of measured and predicted phases of these elements, in the same method. Most of those were relaxed by a learned potential and then loosely by DFT, which in a few left the potential's cell as it was.", "The formation energy leaves out zero-point energy, which matters with so much hydrogen, and in our tests those of compounds rich in N–H bonds lay 0.06 to 0.19 eV per atom below their measured enthalpies.", "A label such as N1 counts that element's sites, in the structure's order.", "Sm is calculated as trivalent, with its 4f electrons held in the core, so their moment and levels are left out. Its PAW file is pslibrary's, regenerated with an added f projector that was set by agreement with VASP.", "Holding 4f in the core leaves false steps in formation energy from one lanthanide to the next. In our tests against measurement, and relative to La₂O₃, the sesquioxides in plain r²SCAN are bound too weakly by 0.4 eV for each Pr, 0.25 for Nd and 0.1 for Sm, and too strongly by up to 0.1 for Tb to Er and 0.2 for Tm. Gd's and Lu's, with 4f in the valence, are 0.15 and 0.2 too weak on that scale. The steps are smaller in alloys. The energy above the hull mostly cancels these steps. A frozen 4f shell overstates the lanthanides' contraction. In our r²SCAN tests against measured cells, insulators' volumes were typically 2% too large with Pr or Nd and 1 to 2% too small with Dy to Tm, against 0.5% too large with Y, La or Lu. Sm's empty 4f level may really lie below the conduction band, and narrow the gap.", "The gap in r²SCAN+rVV10 is usually too narrow, unless a real 4f level lies inside it."], "values": {"formation_energy_eV_per_atom": -1.286, "energy_above_hull_meV_per_atom": 73, "band_gap_eV": 5.81, "gap_is_direct": true, "least_direct_gap_eV": 5.81, "density_g_per_cm3": 2.92, "volume_Å3_per_atom": 10.37, "magnetic_order_without_4f_moments": "none", "dimensions_of_bonding": 2, "is_polar": false, "nearest_neighbours_Å": {"H–O": 0.98, "N–H": 1.02, "S–O": 1.44, "Sm–O": 2.34}, "neighbours": {"Sm": "8 O at 2.34 to 2.47 Å [SmO₈ square antiprism]", "N1, N2 and N3": "2 H at 1.02 to 1.03 Å (108 to 111° apart) and 1 S at 1.62 to 1.65 Å", "H1, H6 and H7": "1 N at 1.02 Å, facing 1 O at 2.25 to 2.40 Å (N–H···O 135 to 162°)", "H2": "1 O at 0.99 Å, facing 1 N at 1.84 Å (O–H···N 172°)", "H3": "1 N at 1.02 Å, facing 1 O at 2.03 Å (N–H···O 150°)", "H4": "1 O at 0.98 Å, facing 1 O at 1.79 Å (O–H···O 172°)", "H5": "1 N at 1.03 Å, facing 1 N at 2.11 Å (N–H···N 154°)", "H8": "1 N at 1.02 Å, facing 1 O at 1.96 Å (N–H···O 171°)", "S1, S2 and S3": "3 O at 1.44 to 1.47 Å and 1 N at 1.62 to 1.65 Å", "O1, O2, O3, O4, O5, O6 and O10": "1 S at 1.46 to 1.47 Å and 1 Sm at 2.34 to 2.47 Å", "O7": "2 H at 0.98 and 0.99 Å (110° apart) and 1 Sm at 2.36 Å", "O8 and O9": "1 S at 1.44 to 1.46 Å"}, "lowest_mixture_of_other_formulas": [{"formula": "(NH4)2SO4", "space_group": "Pna2_1", "share_of_atoms": 0.6, "formation_energy_eV_per_atom": -0.92, "structure_is_from": "the Materials Project"}, {"formula": "Sm2(SO4)3", "space_group": "C2/c", "share_of_atoms": 0.34, "formation_energy_eV_per_atom": -2.367, "structure_is_from": "the Materials Project"}, {"formula": "N2", "space_group": "P4_2/mnm", "share_of_atoms": 0.04, "formation_energy_eV_per_atom": -0.047, "structure_is_from": "the Materials Project"}, {"formula": "S", "share_of_atoms": 0.02}], "energy_above_that_mixture_meV_per_atom": 73}, "structure": {"cell": {"a": 6.694, "b": 9.29, "c": 9.234, "alpha": 69, "beta": 83.77, "gamma": 75.35}, "sites": [["Sm", "2i", 0.1335, 0.0864, 0.1869], ["N", "2i", 0.1293, 0.5725, 0.2351], ["N", "2i", 0.3221, 0.2597, 0.6481], ["N", "2i", 0.436, 0.7272, 0.6557], ["H", "2i", 0.0251, 0.377, 0.7738], ["H", "2i", 0.1849, 0.4122, 0.1543], ["H", "2i", 0.1713, 0.5518, 0.3455], ["H", "2i", 0.3353, 0.3623, 0.0244], ["H", "2i", 0.3686, 0.2495, 0.5421], ["H", "2i", 0.4151, 0.3139, 0.6807], ["H", "2i", 0.421, 0.8112, 0.7056], ["H", "2i", 0.4599, 0.6173, 0.7397], ["S", "2i", 0.2287, 0.758, 0.5576], ["S", "2i", 0.2594, 0.6959, 0.111], ["S", "2i", 0.3006, 0.0938, 0.7812], ["O", "2i", 0.0427, 0.7644, 0.6584], ["O", "2i", 0.1732, 0.7318, 0.96], ["O", "2i", 0.1539, 0.0385, 0.7199], ["O", "2i", 0.2254, 0.9136, 0.4382], ["O", "2i", 0.2333, 0.8383, 0.1507], ["O", "2i", 0.2211, 0.1407, 0.9158], ["O", "2i", 0.2314, 0.3313, 0.1046], ["O", "2i", 0.2655, 0.6271, 0.5014], ["O", "2i", 0.4734, 0.6056, 0.1274], ["O", "2i", 0.505, 0.0273, 0.1852]], "relaxed_in": "r²SCAN+rVV10", "before_relaxation": {"source": "a calculated one from the Materials Project", "space_group": "P-1", "cell": {"a": 6.885, "b": 9.523, "c": 9.617, "alpha": 67.57, "beta": 81.73, "gamma": 74.5}, "sites": [["Sm", "2i", 0.1293, 0.0783, 0.1839], ["N", "2i", 0.1167, 0.5645, 0.2315], ["N", "2i", 0.3159, 0.2594, 0.6519], ["N", "2i", 0.4313, 0.7309, 0.6452], ["H", "2i", 0.0133, 0.381, 0.7241], ["H", "2i", 0.1537, 0.4128, 0.1266], ["H", "2i", 0.2038, 0.4874, 0.3188], ["H", "2i", 0.3372, 0.3572, 0.0211], ["H", "2i", 0.3799, 0.2484, 0.5512], ["H", "2i", 0.3903, 0.3221, 0.6829], ["H", "2i", 0.4177, 0.8136, 0.6925], ["H", "2i", 0.4572, 0.6219, 0.7289], ["S", "2i", 0.2194, 0.7577, 0.563], ["S", "2i", 0.2478, 0.6906, 0.1142], ["S", "2i", 0.3082, 0.0899, 0.7845], ["O", "2i", 0.0445, 0.7721, 0.6709], ["O", "2i", 0.1656, 0.7392, 0.9659], ["O", "2i", 0.1703, 0.0309, 0.7295], ["O", "2i", 0.2102, 0.9071, 0.4359], ["O", "2i", 0.2212, 0.8247, 0.1616], ["O", "2i", 0.2297, 0.1296, 0.9186], ["O", "2i", 0.2308, 0.3236, 0.0978], ["O", "2i", 0.2471, 0.6216, 0.523], ["O", "2i", 0.4566, 0.5976, 0.1238], ["O", "2i", 0.4934, 0.0216, 0.192]]}}, "notes_on_the_results": {"notes": ["DFT reaches this structure both by itself and after a learned potential has taken the relaxation's first steps. No distortion of lower symmetry was looked for, except any that an order of spins or orbitals brings, so the crystal may be unstable against one.", "Through its 8 O, Sm shares corners with 7 S. Through their 1 N and 3 O, S1 and S2 each share corners with 2 Sm. Through its 1 N and 3 O, S3 shares corners with 3 Sm.", "The strongest bonds, judged by their lengths, form layers, and the shortest contact between those is N–H at 1.84 Å. Between atoms other than H it is N–O at 2.81 Å.", "The formation energy is relative to rhombohedral Sm, N₂ molecules, H₂ molecules, orthorhombic S₈ and O₂ molecules.", "No moments survive from a start with parallel spins.", "The band gap is direct, at Γ. The valence bands are as high at a point near k = (0.05, −0.04, 0.3), to within 0.01 eV. Here k is in the reciprocal axes of the conventional cell."]}, "run_times": {"relaxation_and_ground_state": ["The learned potential PET-OMat, first guess at the structure, which DFT may not use (50 atoms): 20 s on 4 vCPUs (AMD EPYC).", "Our DFT code, r²SCAN+rVV10 single point, 2 runs (50 atoms, 24 k-points, spin-polarised): 14 to 15 s each on 16 vCPUs (AMD EPYC).", "Our DFT code, r²SCAN+rVV10 relaxation, 3 runs (50 atoms): from 25 s (12 k-points, 10 steps) to 31 s (24 k-points, 11 steps) on 16 vCPUs (AMD EPYC), summing to 82 s.", "Our DFT code, r²SCAN+rVV10 single point with band energies, 2 runs (50 atoms, 24 k-points): 15 s (bands at 22 k-points) and 27 s (bands at 85 k-points) on 16 vCPUs (AMD EPYC).", "Together these used 42 vCPU-minutes."]}}